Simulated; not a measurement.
{"series": "A free film of a compound in the phase polar orthorhombic (Pca2₁) with (001) faces, 6 layers of cations thick, in a 1×2 cell, at its crystal's own lattice, with 2 × (OH⁻ added on the polarisation's positive face and H⁺ added on its negative one) in the cell, doped with 1 × (1 Ti for the host's cation) in the cell", "what_changes": "the compound", "about": "These values are gathered from the members' own records, and the series may have further members that aren't given here. A pair of members is compared in the methods that have both. The methods disagree on it if two put it in opposite orders, each by more than any stated margin, and it's otherwise too close to tell if one is within that margin. Signs are counted likewise. A percentage is null where the mean size is within the margin. Agreement between methods doesn't show that they're right.", "quantities": [{"quantity": "the segregation energy from the middle to the top layer, in eV for each atom of the first-named dopant", "methods_and_checks": ["Single points, in VASP unless another code is named, on r²SCAN+rVV10 structures that the learned potential PET-MAD searched, at 0 K with static nuclei. One-shot HSE06 is HSE06's energy and levels on r²SCAN+rVV10's orbitals, without self-consistency. Each member is in the lowest form that was found to keep its phase and its dopants' depth, and their sites in those needn't be alike. r²SCAN+rVV10's segregation energies, against 4 estimated from annealed surfaces (Y in ZrO2 and Al2O3, Ca in MgO and Mg in Al2O3): 143% off on average (our mark is 50%), and 3 are too large in size; 4 of 4 have the right sign. This missed our marks. Their trends across dopants, and the solution energies, are unchecked. A search with twice the effort, from another seed, found a lower form, by over 0.05 eV a cell, in 3 of 35 of the dopants' depths that keep their phase. The largest gain was 1.05 eV a cell, or 70% of their mean solution energy."], "members": [{"member": "HfO2", "note": "Its top is the polarisation's negative face.", "r²SCAN+rVV10": -0.63, "r²SCAN": -0.63, "PBEsol": -0.598, "LDA": -0.593, "one-shot HSE06": -0.696}, {"member": "ZrO2", "note": "Its top is the polarisation's negative face.", "r²SCAN+rVV10": -0.59, "r²SCAN": -0.594, "PBEsol": -0.579, "LDA": -0.594, "one-shot HSE06": -0.686}, {"member": "Hf0.5Zr0.5O2", "note": "Its top is the polarisation's negative face.", "r²SCAN+rVV10": -0.623, "r²SCAN": -0.611, "PBEsol": -0.625, "LDA": -0.645, "one-shot HSE06": -0.701}], "agreement": {"margin": 0.03, "all methods": {"on_each_member's_sign": {"agree": 3, "disagree": 0}, "on_each_pair's_order": {"agree": 0, "disagree": 0, "too_close_to_tell": 3}}, "r²SCAN against r²SCAN+rVV10": {"on_each_member's_sign": {"agree": 3, "disagree": 0}, "on_each_pair's_order": {"agree": 1, "disagree": 0, "too_close_to_tell": 2}, "mean_difference": 0.00267, "mean_absolute_difference_as_percent_of_the_mean_size": 0.9, "mean_absolute_difference_in_changes_between_members_as_percent_of_their_mean_size": null}, "PBEsol against r²SCAN+rVV10": {"on_each_member's_sign": {"agree": 3, "disagree": 0}, "on_each_pair's_order": {"agree": 1, "disagree": 0, "too_close_to_tell": 2}, "mean_difference": 0.0137, "mean_absolute_difference_as_percent_of_the_mean_size": 2.4, "mean_absolute_difference_in_changes_between_members_as_percent_of_their_mean_size": null}, "LDA against r²SCAN+rVV10": {"on_each_member's_sign": {"agree": 3, "disagree": 0}, "on_each_pair's_order": {"agree": 1, "disagree": 0, "too_close_to_tell": 2}, "mean_difference": 0.00367, "mean_absolute_difference_as_percent_of_the_mean_size": 3.4, "mean_absolute_difference_in_changes_between_members_as_percent_of_their_mean_size": null}, "one-shot HSE06 against r²SCAN+rVV10": {"on_each_member's_sign": {"agree": 3, "disagree": 0}, "on_each_pair's_order": {"agree": 0, "disagree": 0, "too_close_to_tell": 3}, "mean_difference": -0.08, "mean_absolute_difference_as_percent_of_the_mean_size": 13.0, "mean_absolute_difference_in_changes_between_members_as_percent_of_their_mean_size": null}}}, {"quantity": "the segregation energy from the middle to the bottom layer, in eV for each atom of the first-named dopant", "methods_and_checks": ["Single points, in VASP unless another code is named, on r²SCAN+rVV10 structures that the learned potential PET-MAD searched, at 0 K with static nuclei. One-shot HSE06 is HSE06's energy and levels on r²SCAN+rVV10's orbitals, without self-consistency. Each member is in the lowest form that was found to keep its phase and its dopants' depth, and their sites in those needn't be alike. r²SCAN+rVV10's segregation energies, against 4 estimated from annealed surfaces (Y in ZrO2 and Al2O3, Ca in MgO and Mg in Al2O3): 143% off on average (our mark is 50%), and 3 are too large in size; 4 of 4 have the right sign. This missed our marks. Their trends across dopants, and the solution energies, are unchecked. A search with twice the effort, from another seed, found a lower form, by over 0.05 eV a cell, in 3 of 35 of the dopants' depths that keep their phase. The largest gain was 1.05 eV a cell, or 70% of their mean solution energy."], "members": [{"member": "HfO2", "note": "Its top is the polarisation's negative face.", "r²SCAN+rVV10": -0.989, "r²SCAN": -0.971, "PBEsol": -0.931, "LDA": -0.972, "one-shot HSE06": -0.995}, {"member": "ZrO2", "note": "Its top is the polarisation's negative face.", "r²SCAN+rVV10": -0.95, "r²SCAN": -0.932, "PBEsol": -0.902, "LDA": -0.965, "one-shot HSE06": -0.972}, {"member": "Hf0.5Zr0.5O2", "note": "Its top is the polarisation's negative face.", "r²SCAN+rVV10": -0.925, "r²SCAN": -0.893, "PBEsol": -0.88, "LDA": -0.949, "one-shot HSE06": -0.929}], "agreement": {"margin": 0.03, "all methods": {"on_each_member's_sign": {"agree": 3, "disagree": 0}, "on_each_pair's_order": {"agree": 0, "disagree": 0, "too_close_to_tell": 3}}, "r²SCAN against r²SCAN+rVV10": {"on_each_member's_sign": {"agree": 3, "disagree": 0}, "on_each_pair's_order": {"agree": 2, "disagree": 0, "too_close_to_tell": 1}, "mean_difference": 0.0227, "mean_absolute_difference_as_percent_of_the_mean_size": 2.4, "mean_absolute_difference_in_changes_between_members_as_percent_of_their_mean_size": 21.9}, "PBEsol against r²SCAN+rVV10": {"on_each_member's_sign": {"agree": 3, "disagree": 0}, "on_each_pair's_order": {"agree": 1, "disagree": 0, "too_close_to_tell": 2}, "mean_difference": 0.0503, "mean_absolute_difference_as_percent_of_the_mean_size": 5.3, "mean_absolute_difference_in_changes_between_members_as_percent_of_their_mean_size": 20.3}, "LDA against r²SCAN+rVV10": {"on_each_member's_sign": {"agree": 3, "disagree": 0}, "on_each_pair's_order": {"agree": 0, "disagree": 0, "too_close_to_tell": 3}, "mean_difference": -0.00733, "mean_absolute_difference_as_percent_of_the_mean_size": 2.0, "mean_absolute_difference_in_changes_between_members_as_percent_of_their_mean_size": 64.1}, "one-shot HSE06 against r²SCAN+rVV10": {"on_each_member's_sign": {"agree": 3, "disagree": 0}, "on_each_pair's_order": {"agree": 1, "disagree": 0, "too_close_to_tell": 2}, "mean_difference": -0.0107, "mean_absolute_difference_as_percent_of_the_mean_size": 1.1, "mean_absolute_difference_in_changes_between_members_as_percent_of_their_mean_size": 28.1}}}, {"quantity": "the solution energy in the middle, against the dopants' and the host's own compounds, in eV for each atom of the first-named dopant", "methods_and_checks": ["Single points, in VASP unless another code is named, on r²SCAN+rVV10 structures that the learned potential PET-MAD searched, at 0 K with static nuclei. One-shot HSE06 is HSE06's energy and levels on r²SCAN+rVV10's orbitals, without self-consistency. Each member is in the lowest form that was found to keep its phase and its dopants' depth, and their sites in those needn't be alike. r²SCAN+rVV10's segregation energies, against 4 estimated from annealed surfaces (Y in ZrO2 and Al2O3, Ca in MgO and Mg in Al2O3): 143% off on average (our mark is 50%), and 3 are too large in size; 4 of 4 have the right sign. This missed our marks. Their trends across dopants, and the solution energies, are unchecked. A search with twice the effort, from another seed, found a lower form, by over 0.05 eV a cell, in 3 of 35 of the dopants' depths that keep their phase. The largest gain was 1.05 eV a cell, or 70% of their mean solution energy."], "members": [{"member": "HfO2", "note": "Its top is the polarisation's negative face.", "r²SCAN+rVV10": 0.23, "r²SCAN": 0.231, "PBEsol": 0.197, "LDA": 0.232, "one-shot HSE06": 0.298}, {"member": "ZrO2", "note": "Its top is the polarisation's negative face.", "r²SCAN+rVV10": 0.282, "r²SCAN": 0.275, "PBEsol": 0.249, "LDA": 0.306, "one-shot HSE06": 0.343}, {"member": "Hf0.5Zr0.5O2", "note": "Its top is the polarisation's negative face.", "r²SCAN+rVV10": 0.229, "r²SCAN": 0.219, "PBEsol": 0.195, "LDA": 0.245, "one-shot HSE06": 0.284}], "agreement": {"margin": 0.03, "all methods": {"on_each_member's_sign": {"agree": 3, "disagree": 0}, "on_each_pair's_order": {"agree": 2, "disagree": 0, "too_close_to_tell": 1}}, "r²SCAN against r²SCAN+rVV10": {"on_each_member's_sign": {"agree": 3, "disagree": 0}, "on_each_pair's_order": {"agree": 2, "disagree": 0, "too_close_to_tell": 1}, "mean_difference": -0.00533, "mean_absolute_difference_as_percent_of_the_mean_size": 2.4, "mean_absolute_difference_in_changes_between_members_as_percent_of_their_mean_size": 20.8}, "PBEsol against r²SCAN+rVV10": {"on_each_member's_sign": {"agree": 3, "disagree": 0}, "on_each_pair's_order": {"agree": 2, "disagree": 0, "too_close_to_tell": 1}, "mean_difference": -0.0333, "mean_absolute_difference_as_percent_of_the_mean_size": 13.5, "mean_absolute_difference_in_changes_between_members_as_percent_of_their_mean_size": 1.9}, "LDA against r²SCAN+rVV10": {"on_each_member's_sign": {"agree": 3, "disagree": 0}, "on_each_pair's_order": {"agree": 2, "disagree": 0, "too_close_to_tell": 1}, "mean_difference": 0.014, "mean_absolute_difference_as_percent_of_the_mean_size": 5.7, "mean_absolute_difference_in_changes_between_members_as_percent_of_their_mean_size": 41.5}, "one-shot HSE06 against r²SCAN+rVV10": {"on_each_member's_sign": {"agree": 3, "disagree": 0}, "on_each_pair's_order": {"agree": 2, "disagree": 0, "too_close_to_tell": 1}, "mean_difference": 0.0613, "mean_absolute_difference_as_percent_of_the_mean_size": 24.8, "mean_absolute_difference_in_changes_between_members_as_percent_of_their_mean_size": 24.5}}}, {"quantity": "the solution energy in the top layer, against the dopants' and the host's own compounds, in eV for each atom of the first-named dopant", "methods_and_checks": ["Single points, in VASP unless another code is named, on r²SCAN+rVV10 structures that the learned potential PET-MAD searched, at 0 K with static nuclei. One-shot HSE06 is HSE06's energy and levels on r²SCAN+rVV10's orbitals, without self-consistency. Each member is in the lowest form that was found to keep its phase and its dopants' depth, and their sites in those needn't be alike. r²SCAN+rVV10's segregation energies, against 4 estimated from annealed surfaces (Y in ZrO2 and Al2O3, Ca in MgO and Mg in Al2O3): 143% off on average (our mark is 50%), and 3 are too large in size; 4 of 4 have the right sign. This missed our marks. Their trends across dopants, and the solution energies, are unchecked. A search with twice the effort, from another seed, found a lower form, by over 0.05 eV a cell, in 3 of 35 of the dopants' depths that keep their phase. The largest gain was 1.05 eV a cell, or 70% of their mean solution energy."], "members": [{"member": "HfO2", "note": "Its top is the polarisation's negative face.", "r²SCAN+rVV10": -0.401, "r²SCAN": -0.399, "PBEsol": -0.401, "LDA": -0.361, "one-shot HSE06": -0.398}, {"member": "ZrO2", "note": "Its top is the polarisation's negative face.", "r²SCAN+rVV10": -0.308, "r²SCAN": -0.319, "PBEsol": -0.33, "LDA": -0.287, "one-shot HSE06": -0.343}, {"member": "Hf0.5Zr0.5O2", "note": "Its top is the polarisation's negative face.", "r²SCAN+rVV10": -0.394, "r²SCAN": -0.392, "PBEsol": -0.43, "LDA": -0.4, "one-shot HSE06": -0.416}], "agreement": {"margin": 0.03, "all methods": {"on_each_member's_sign": {"agree": 3, "disagree": 0}, "on_each_pair's_order": {"agree": 2, "disagree": 0, "too_close_to_tell": 1}}, "r²SCAN against r²SCAN+rVV10": {"on_each_member's_sign": {"agree": 3, "disagree": 0}, "on_each_pair's_order": {"agree": 2, "disagree": 0, "too_close_to_tell": 1}, "mean_difference": -0.00233, "mean_absolute_difference_as_percent_of_the_mean_size": 1.4, "mean_absolute_difference_in_changes_between_members_as_percent_of_their_mean_size": 14.0}, "PBEsol against r²SCAN+rVV10": {"on_each_member's_sign": {"agree": 3, "disagree": 0}, "on_each_pair's_order": {"agree": 2, "disagree": 0, "too_close_to_tell": 1}, "mean_difference": -0.0193, "mean_absolute_difference_as_percent_of_the_mean_size": 5.3, "mean_absolute_difference_in_changes_between_members_as_percent_of_their_mean_size": 38.7}, "LDA against r²SCAN+rVV10": {"on_each_member's_sign": {"agree": 3, "disagree": 0}, "on_each_pair's_order": {"agree": 2, "disagree": 0, "too_close_to_tell": 1}, "mean_difference": 0.0183, "mean_absolute_difference_as_percent_of_the_mean_size": 6.1, "mean_absolute_difference_in_changes_between_members_as_percent_of_their_mean_size": 49.5}, "one-shot HSE06 against r²SCAN+rVV10": {"on_each_member's_sign": {"agree": 3, "disagree": 0}, "on_each_pair's_order": {"agree": 2, "disagree": 0, "too_close_to_tell": 1}, "mean_difference": -0.018, "mean_absolute_difference_as_percent_of_the_mean_size": 5.4, "mean_absolute_difference_in_changes_between_members_as_percent_of_their_mean_size": 40.9}}}, {"quantity": "the change in the top's vacuum level over the bottom's, with the dopants in the top layer, in eV", "methods_and_checks": ["Single points, in VASP unless another code is named, on r²SCAN+rVV10 structures that the learned potential PET-MAD searched, at 0 K with static nuclei. One-shot HSE06 is HSE06's energy and levels on r²SCAN+rVV10's orbitals, without self-consistency. Each member is in the lowest form that was found to keep its phase and its dopants' depth, and their sites in those needn't be alike. It hasn't been checked against measurements. A search with twice the effort, from another seed, found a lower form, by over 0.05 eV a cell, in 3 of 35 of the dopants' depths that keep their phase. The largest gain was 1.05 eV a cell, or 70% of their mean solution energy. With hydrogen on the faces, the levels depend on which of several nearly tied arrangements is lowest. In 33 of our first 94 watered films with several forms, those within 0.1 eV of each other differed by over 0.5 eV in the vacuum's step, and by up to 1.9 eV, or 30% of an ionisation energy. A doped film often has several nearly tied forms, and which is lowest can change the vacuum's step by 1 eV, or as much as its whole size."], "members": [{"member": "HfO2", "note": "Its top is the polarisation's negative face.", "r²SCAN+rVV10": 0.02, "r²SCAN": 0.02, "PBEsol": 0.02, "LDA": 0.02}, {"member": "ZrO2", "note": "Its top is the polarisation's negative face.", "r²SCAN+rVV10": 0.02, "r²SCAN": 0.02, "PBEsol": 0.02, "LDA": 0.02}, {"member": "Hf0.5Zr0.5O2", "note": "Its top is the polarisation's negative face.", "r²SCAN+rVV10": 1.32, "r²SCAN": 1.33, "PBEsol": 1.26, "LDA": 1.27}], "agreement": {"margin": 0.05, "all methods": {"on_each_member's_sign": {"agree": 1, "disagree": 0, "too_close_to_tell": 2}, "on_each_pair's_order": {"agree": 2, "disagree": 0, "too_close_to_tell": 1}}, "r²SCAN against r²SCAN+rVV10": {"on_each_member's_sign": {"agree": 1, "disagree": 0, "too_close_to_tell": 2}, "on_each_pair's_order": {"agree": 2, "disagree": 0, "too_close_to_tell": 1}, "mean_difference": 0.00333, "mean_absolute_difference_as_percent_of_the_mean_size": 0.7, "mean_absolute_difference_in_changes_between_members_as_percent_of_their_mean_size": 0.8}, "PBEsol against r²SCAN+rVV10": {"on_each_member's_sign": {"agree": 1, "disagree": 0, "too_close_to_tell": 2}, "on_each_pair's_order": {"agree": 2, "disagree": 0, "too_close_to_tell": 1}, "mean_difference": -0.02, "mean_absolute_difference_as_percent_of_the_mean_size": 4.4, "mean_absolute_difference_in_changes_between_members_as_percent_of_their_mean_size": 4.6}, "LDA against r²SCAN+rVV10": {"on_each_member's_sign": {"agree": 1, "disagree": 0, "too_close_to_tell": 2}, "on_each_pair's_order": {"agree": 2, "disagree": 0, "too_close_to_tell": 1}, "mean_difference": -0.0167, "mean_absolute_difference_as_percent_of_the_mean_size": 3.7, "mean_absolute_difference_in_changes_between_members_as_percent_of_their_mean_size": 3.8}}}]}